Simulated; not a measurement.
{"material": "W(110) on MoSi-ended Mo₃Si(001) (A15 structure)", "family": "metal films on silicides and a germanide", "design": {"metal": "W(110)", "substrate": "Mo3Si(001):MoSi"}, "interface": "W(110) on MoSi-ended Mo₃Si(001) (A15 structure)", "metal_structure": "bcc", "model": "A clean film on a clean face, at 0 K. It is strained to a common cell with at least six of its atoms to a layer, and never to a smaller one or a multiple of that, even where the two lattices match, so it usually meets the face at many different sites. The work of adhesion is the work to part them, or twice the metal's surface energy if that is less. The contact angle follows from it by the Young–Dupré equation.", "method": "r²SCAN+rVV10 with PAW at 450 eV, in the DFT code. The learned potential PET-MAD searched for the face's reconstruction and the film's placing, and DFT relaxed the lowest that it found, with the ceramic's lower half held and the film's outer layers rigid. There is no dipole correction. Each material's crystal and surface energy, and an insulator's band edges, were calculated once beforehand, and aren't among this design's timed runs.", "check_against_measurements": {"summary": "No measurement of wetting was found for these crystals, so the values are unchecked. On insulating oxides and halides, the same method's changes were 0.73 J/m² off, against 0.84 for predicting none.", "properties": {}}, "warnings": ["This face's ending names its highest atoms, or an ionic crystal's highest cation, which needn't make up its whole outer plane."], "work_of_adhesion_J_per_m2": 4.98, "work_to_part_J_per_m2": 4.98, "work_to_part_before_sides_relax_J_per_m2": 5.82, "work_to_part_by_PET_MAD_J_per_m2": 4.5, "given_back_as_sides_relax_J_per_m2": {"film": 0.62, "ceramic": 0.22}, "contact_angle_degrees": 74, "metal_surface_energy_J_per_m2": 3.91, "ceramic_surface_energy_mean_of_both_faces_J_per_m2": 3.13, "first_layer_above_highest_ceramic_atom_angstrom": 2.16, "first_layer_to_nearest_ceramic_atom": {"W–Mo": {"least_angstrom": 2.71, "mean_angstrom": 2.86, "film_atoms": 14, "film_atoms_near_the_least": 13, "near_means_within_angstrom": 0.35}, "W–Si": {"least_angstrom": 2.44, "mean_angstrom": 3.09, "film_atoms": 14, "film_atoms_near_the_least": 5, "near_means_within_angstrom": 0.35}}, "in_the_top_angstrom_of_a_cell_of_the_bare_face": "1 Si and 2 Mo", "area_angstrom2": 95.0, "film_principal_strains": [0.024, -0.0619], "angle_as_laid_between_film_shortest_in_plane_bond_and_face_shortest_repeat_degrees": 0.0, "k_mesh": [4, 2, 1], "crystals": ["Mo₃Si is indexed in Pm-3n, with a = 4.874 Å, as DFT relaxed it. It started from the Crystallography Open Database's entry 1539541, which PET-MAD relaxed first."], "structure_relaxed_by_PET_MAD": {"cell_angstrom": [[4.874, 4.874, 0.0], [-9.748, 9.748, 0.0], [0.0, 0.0, 28.442]], "elements": ["Mo", "Mo", "Mo", "Mo", "Mo", "Mo", "Mo", "Mo", "Si", "Si", "Si", "Si", "Mo", "Mo", "Mo", "Mo", "Mo", "Mo", "Mo", "Mo", "Mo", "Mo", "Mo", "Mo", "Si", "Si", "Si", "Si", "Mo", "Mo", "Mo", "Mo", "Mo", "Mo", "Mo", "Mo", "Mo", "Mo", "Mo", "Mo", "Si", "Si", "Si", "Si", "Mo", "Mo", "Mo", "Mo", "Mo", "Mo", "Mo", "Mo", "Mo", "Mo", "Mo", "Mo", "Si", "Si", "Si", "Si", "Mo", "Mo", "Mo", "Mo", "W", "W", "W", "W", "W", "W", "W", "W", "W", "W", "W", "W", "W", "W", "W", "W", "W", "W", "W", "W", "W", "W", "W", "W", "W", "W", "W", "W", "W", "W", "W", "W", "W", "W", "W", "W", "W", "W", "W", "W", "W", "W", "W", "W", "W", "W", "W", "W", "W", "W", "W", "W", "W", "W", "W", "W"], "positions_angstrom": [[-3.65, 4.992, 13.836], [-3.679, 9.671, 13.755], [-8.536, 9.685, 13.878], [1.243, 4.884, 13.851], [-1.196, 4.948, 13.757], [-1.222, 9.625, 13.835], [-6.116, 9.727, 13.85], [3.662, 4.933, 13.878], [2.457, 7.44, 13.887], [-2.438, 7.312, 13.529], [-2.457, 12.056, 13.886], [2.435, 2.436, 13.923], [0.051, 7.328, 12.839], [-4.923, 7.291, 12.835], [-4.888, 12.158, 12.791], [0.014, 2.462, 12.794], [2.454, 6.095, 11.458], [-2.436, 6.078, 11.349], [-2.447, 10.954, 11.466], [-7.321, 10.958, 11.477], [-2.427, 3.665, 11.465], [-2.439, 8.539, 11.348], [-7.33, 8.523, 11.457], [2.447, 3.66, 11.477], [-4.873, 4.873, 11.458], [-4.896, 9.735, 11.427], [-0.0, 0.001, 11.457], [0.022, 4.887, 11.428], [0.019, 7.318, 10.329], [-4.891, 7.301, 10.327], [-4.878, 12.182, 10.301], [0.006, 2.436, 10.304], [-3.656, 4.874, 9.016], [-3.656, 9.748, 9.016], [-8.53, 9.748, 9.016], [1.218, 4.874, 9.016], [-1.218, 4.874, 9.016], [-1.218, 9.748, 9.016], [-6.093, 9.748, 9.016], [3.656, 4.874, 9.016], [-2.437, 2.437, 9.016], [-2.437, 7.311, 9.016], [-7.311, 7.311, 9.016], [2.437, 2.437, 9.016], [-0.0, 7.311, 7.788], [-4.874, 7.311, 7.788], [-4.874, 12.185, 7.788], [-0.0, 2.437, 7.788], [2.437, 6.087, 6.641], [-2.437, 6.087, 6.641], [-2.437, 10.961, 6.641], [-7.311, 10.961, 6.641], [-2.437, 3.661, 6.641], [-2.437, 8.535, 6.641], [-7.311, 8.535, 6.641], [2.437, 3.661, 6.641], [-0.0, 9.748, 6.46], [-4.874, 9.748, 6.46], [-4.874, 14.622, 6.46], [-0.0, 4.874, 6.46], [0.002, 7.31, 5.5], [-4.873, 7.31, 5.5], [-4.873, 12.185, 5.5], [0.002, 2.436, 5.5], [-2.457, 18.401, 16.218], [-4.883, 17.275, 15.509], [-7.305, 16.234, 16.215], [-4.886, 20.186, 16.203], [-7.267, 19.009, 16.182], [-9.745, 18.105, 16.111], [-7.311, 21.928, 15.974], [-9.752, 20.879, 16.114], [-12.231, 19.978, 16.179], [-9.735, 23.672, 16.206], [-12.192, 22.752, 16.212], [-14.607, 21.719, 15.48], [-12.158, 25.457, 16.219], [-4.872, 14.619, 16.322], [-6.074, 12.676, 18.43], [-3.676, 16.56, 18.428], [-6.104, 15.476, 18.494], [-3.671, 19.31, 18.469], [-6.069, 18.241, 18.41], [-8.538, 17.234, 18.435], [-6.114, 21.052, 18.403], [-8.534, 20.014, 18.394], [-10.966, 18.97, 18.393], [-8.513, 22.806, 18.404], [-10.962, 21.75, 18.435], [-13.431, 20.742, 18.41], [-10.955, 24.547, 18.472], [-13.397, 23.507, 18.493], [-2.44, 18.445, 20.707], [-4.878, 17.401, 20.707], [-7.314, 16.356, 20.707], [-4.878, 20.186, 20.707], [-7.314, 19.142, 20.707], [-9.752, 18.097, 20.707], [-7.314, 21.927, 20.707], [-9.752, 20.882, 20.707], [-12.189, 19.838, 20.707], [-9.752, 23.668, 20.707], [-12.189, 22.623, 20.707], [-14.626, 21.579, 20.707], [-12.189, 25.408, 20.707], [-4.878, 14.616, 20.707], [-6.096, 12.701, 22.942], [-3.659, 16.53, 22.942], [-6.096, 15.486, 22.942], [-3.659, 19.316, 22.942], [-6.096, 18.271, 22.942], [-8.533, 17.227, 22.942], [-6.096, 21.056, 22.942], [-8.533, 20.012, 22.942], [-10.97, 18.968, 22.942], [-8.533, 22.797, 22.942], [-10.97, 21.753, 22.942], [-13.407, 20.708, 22.942], [-10.97, 24.538, 22.942], [-13.407, 23.494, 22.942]]}, "structure_relaxed_by_DFT": {"cell_angstrom": [[4.874, 4.874, 0.0], [-9.748, 9.748, 0.0], [0.0, 0.0, 28.442]], "elements": ["Mo", "Mo", "Mo", "Mo", "Mo", "Mo", "Mo", "Mo", "Si", "Si", "Si", "Si", "Mo", "Mo", "Mo", "Mo", "Mo", "Mo", "Mo", "Mo", "Mo", "Mo", "Mo", "Mo", "Si", "Si", "Si", "Si", "Mo", "Mo", "Mo", "Mo", "Mo", "Mo", "Mo", "Mo", "Mo", "Mo", "Mo", "Mo", "Si", "Si", "Si", "Si", "Mo", "Mo", "Mo", "Mo", "Mo", "Mo", "Mo", "Mo", "Mo", "Mo", "Mo", "Mo", "Si", "Si", "Si", "Si", "Mo", "Mo", "Mo", "Mo", "W", "W", "W", "W", "W", "W", "W", "W", "W", "W", "W", "W", "W", "W", "W", "W", "W", "W", "W", "W", "W", "W", "W", "W", "W", "W", "W", "W", "W", "W", "W", "W", "W", "W", "W", "W", "W", "W", "W", "W", "W", "W", "W", "W", "W", "W", "W", "W", "W", "W", "W", "W", "W", "W", "W", "W"], "positions_angstrom": [[-3.654, 4.998, 13.824], [-3.691, 9.662, 13.748], [-8.538, 9.672, 13.852], [1.258, 4.905, 13.828], [-1.185, 4.959, 13.748], [-1.221, 9.622, 13.824], [-6.134, 9.717, 13.828], [3.662, 4.948, 13.852], [2.494, 7.444, 13.86], [-2.437, 7.31, 13.548], [-2.495, 12.05, 13.859], [2.437, 2.436, 13.904], [0.062, 7.327, 12.845], [-4.937, 7.295, 12.846], [-4.897, 12.156, 12.788], [0.021, 2.465, 12.787], [2.459, 6.11, 11.45], [-2.436, 6.085, 11.348], [-2.449, 10.96, 11.444], [-7.322, 10.969, 11.46], [-2.425, 3.662, 11.443], [-2.439, 8.537, 11.348], [-7.334, 8.512, 11.45], [2.446, 3.652, 11.46], [-4.874, 4.874, 11.436], [-4.901, 9.737, 11.417], [-0.0, -0.001, 11.442], [0.026, 4.884, 11.417], [0.023, 7.318, 10.339], [-4.898, 7.303, 10.34], [-4.881, 12.182, 10.3], [0.006, 2.44, 10.299], [-3.656, 4.874, 9.016], [-3.656, 9.748, 9.016], [-8.53, 9.748, 9.016], [1.218, 4.874, 9.016], [-1.218, 4.874, 9.016], [-1.218, 9.748, 9.016], [-6.093, 9.748, 9.016], [3.656, 4.874, 9.016], [-2.437, 2.437, 9.016], [-2.437, 7.311, 9.016], [-7.311, 7.311, 9.016], [2.437, 2.437, 9.016], [-0.0, 7.311, 7.788], [-4.874, 7.311, 7.788], [-4.874, 12.185, 7.788], [-0.0, 2.437, 7.788], [2.437, 6.087, 6.641], [-2.437, 6.087, 6.641], [-2.437, 10.961, 6.641], [-7.311, 10.961, 6.641], [-2.437, 3.661, 6.641], [-2.437, 8.535, 6.641], [-7.311, 8.535, 6.641], [2.437, 3.661, 6.641], [-0.0, 9.748, 6.46], [-4.874, 9.748, 6.46], [-4.874, 14.622, 6.46], [-0.0, 4.874, 6.46], [0.002, 7.31, 5.5], [-4.873, 7.31, 5.5], [-4.873, 12.185, 5.5], [0.002, 2.436, 5.5], [-2.452, 18.406, 16.187], [-4.89, 17.281, 15.496], [-7.324, 16.248, 16.18], [-4.887, 20.177, 16.185], [-7.27, 19.014, 16.15], [-9.747, 18.092, 16.093], [-7.312, 21.931, 15.989], [-9.75, 20.896, 16.094], [-12.227, 19.973, 16.15], [-9.737, 23.684, 16.183], [-12.174, 22.74, 16.18], [-14.61, 21.704, 15.514], [-12.176, 25.457, 16.187], [-4.876, 14.62, 16.29], [-6.074, 12.683, 18.375], [-3.678, 16.557, 18.375], [-6.101, 15.49, 18.422], [-3.668, 19.303, 18.41], [-6.074, 18.246, 18.355], [-8.541, 17.23, 18.392], [-6.111, 21.053, 18.369], [-8.533, 20.014, 18.347], [-10.966, 18.973, 18.347], [-8.513, 22.808, 18.368], [-10.958, 21.758, 18.392], [-13.424, 20.742, 18.355], [-10.957, 24.559, 18.408], [-13.398, 23.497, 18.422], [-2.438, 18.449, 20.653], [-4.876, 17.405, 20.653], [-7.312, 16.36, 20.653], [-4.876, 20.19, 20.653], [-7.312, 19.146, 20.653], [-9.75, 18.101, 20.653], [-7.312, 21.931, 20.653], [-9.75, 20.886, 20.653], [-12.187, 19.842, 20.653], [-9.75, 23.672, 20.653], [-12.187, 22.627, 20.653], [-14.624, 21.583, 20.653], [-12.187, 25.412, 20.653], [-4.876, 14.62, 20.653], [-6.094, 12.705, 22.889], [-3.657, 16.534, 22.889], [-6.094, 15.49, 22.889], [-3.657, 19.32, 22.889], [-6.094, 18.275, 22.889], [-8.531, 17.231, 22.889], [-6.094, 21.06, 22.889], [-8.531, 20.016, 22.889], [-10.968, 18.972, 22.889], [-8.531, 22.801, 22.889], [-10.968, 21.757, 22.889], [-13.405, 20.712, 22.889], [-10.968, 24.542, 22.889], [-13.405, 23.498, 22.889]]}, "run_times": ["search of a film's placings with PET-MAD (120 atoms): 75 s on 16 vCPUs (AMD EPYC).", "r²SCAN+rVV10 relaxation of a slab, 5 runs (56 to 120 atoms): 33 to 1,044 s each on 16 vCPUs (AMD EPYC, Intel Xeon)."]}